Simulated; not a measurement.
{"formula": "NaCdScF6", "space_group": "P4_2nm", "property": "effective masses", "method": {"name": "r²SCAN without spin–orbit coupling or phonons, as the bare bands' conductivity masses, averaged over each edge's carriers at 300 K", "program": "The DFT code and BoltzTraP2 26.3.1", "known_error": "We have no test on bands as narrow as its holes', whose masses depend strongly on the functional, and whose real carriers often hop as small polarons, while in our tests the electrons' masses of 12 semiconductors were 8% off HSE06's."}, "notes": ["A carrier's mass is the harmonic mean over directions.", "The distance to the next band is the least at one k-point, among the states within 0.1 eV of the edge.", "Values are capped at 50 mₑ. A heavier mass is only rough, and the interpolation's noise can make it far too light.", "The remaining notes are on the crystal's structure and ground state.", "The gap of a halide in r²SCAN is typically 25 to 35% too narrow, by our tests."], "values": {"electron_mass_mₑ": 0.69, "electron_masses_by_direction_mₑ": {"in the ab plane": 0.7, "along c": 0.69}, "electron_density_of_states_mass_mₑ": 0.68, "effective_density_of_conduction_states_at_300_K_per_cm3": 1.4e+19, "conduction_bottom_at": "Γ", "distance_to_the_next_conduction_band_eV": 0.7, "hole_mass_mₑ": 5.3, "hole_masses_by_direction_mₑ": {"in the ab plane": 3.6, "along c": "over 50"}, "hole_density_of_states_mass_mₑ": 16, "effective_density_of_valence_states_at_300_K_per_cm3": 1.6e+21, "valence_top_at": "R", "distance_to_the_next_valence_band_eV": 0.0}, "structure": {"cell": {"a": 5.025, "c": 10.109}, "sites": [["Na", "2a", 0, 0, 0], ["Cd", "2a", 0, 0, 0.3309], ["Sc", "2a", 0, 0, 0.6656], ["F", "4c", 0.185, 0.185, 0.5128], ["F", "4c", 0.1902, 0.1902, 0.8146], ["F", "4c", 0.2154, 0.2154, 0.1697]], "relaxed_in": "r²SCAN", "starting_structure": "a calculated one from the Alexandria database"}, "ground_state": {"method": "r²SCAN", "program": "dft", "energy_above_hull_meV_per_atom": 20, "magnetic_order": "none"}, "notes_on_the_results": {"notes": ["Holes, whose edge lies at R: 3.62 mₑ in the ab plane and 95 along c, with a harmonic mean of 5.33. Their density-of-states mass, with all bands and valleys, is 15.7 mₑ. Two bands meet at the edge, to within 5 meV."]}, "run_times": {"this_property": ["r²SCAN single point with band energies, 2 runs (18 atoms, 75 k-points): 11 s (bands at 1 k-point) and 21 s (bands at 30 k-points) on 4 vCPUs (Intel Xeon).", "r²SCAN single point with band energies, 4 runs (18 atoms, 75 k-points): from 13 s (bands at 250 k-points) to 30 s (bands at 320 k-points) on 16 vCPUs, summing to 88 s.", "BoltzTraP2, band interpolation and Boltzmann transport (18 atoms, 8 bands, 408 irreducible k-points): 6 s on 4 vCPUs (AMD EPYC).", "Together these used 26 vCPU-minutes."]}}